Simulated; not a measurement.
{"formula": "NaLi2PaS4", "space_group": "P2/m", "property": "refractive index and optical absorption", "method": {"name": "r²SCAN by independent particles, moved to HSE06's gap, without excitons, local fields, phonons or spin–orbit coupling", "program": "dft", "known_error": "In our tests on 54 crystals with direct gaps over 1.2 eV, it missed the refractive index measured below the gap by 3% on average, while Abbe numbers were about a quarter too high, and absorption near the edge was often only half the measured."}, "notes": ["If p, d or f levels of Pa form a band edge, spin–orbit coupling mixes them, which can brighten a weak or forbidden transition, though not one that parity forbids, and can shrink the spread between polarisations. r²SCAN misplaces the f levels of Pa, so the transitions from or to them are unreliable.", "The onsets share the error of HSE06's gap. In our three tests on gaps that end in an empty f level, HSE06 without spin–orbit coupling lay 0 to 1.1 eV above the measured optical gap.", "Coordinates of k are in the reciprocal axes of the conventional cell.", "The remaining notes are on the crystal's structure and ground state.", "Few compounds of Pa have been made, so a missing competing phase is likelier than usual.", "The gap in r²SCAN is typically 20 to 30% too narrow, by our tests.", "With spin–orbit coupling a gap in r²SCAN is usually too narrow, so it needn't be nearer the real one than the gap without."], "caution": "Some of these results are doubtful; see the notes after them.", "values": {"refractive_index_at_long_wavelengths": 2.33, "electronic_permittivity": 5.43, "refractive_index_at_589_nm": 2.49, "refractive_index_at_589_nm_by_polarisation": {"at 46° from c": 2.32, "along b": 2.52, "at 28° from a": 2.63}, "birefringence_at_long_wavelengths": 0.248, "birefringence_at_589_nm": 0.303, "abbe_number": null, "onset_of_direct_absorption_at_1_per_μm_eV": 2.88, "onset_above_band_gap_eV": 0.24, "onset_of_direct_absorption_at_10_per_μm_eV": 3.07, "direct_absorption_at_589_nm_per_μm": 0, "efficiency_of_an_ideal_solar_cell_0.5_μm_thick_by_direct_absorption_percent": 6.4}, "structure": {"cell": {"a": 6.413, "b": 4.006, "c": 6.692, "beta": 108}, "sites": [["Na", "1a", 0, 0, 0], ["Li", "1e", 0.5, 0.5, 0], ["Li", "1g", 0.5, 0, 0.5], ["Pa", "1f", 0, 0.5, 0.5], ["S", "2m", 0.2473, 0, 0.7303], ["S", "2n", 0.2497, 0.5, 0.2687]], "relaxed_in": "r²SCAN", "starting_structure": "a calculated one from the Alexandria database"}, "ground_state": {"method": "r²SCAN", "program": "dft", "energy_above_hull_meV_per_atom": 44, "magnetic_order": "none"}, "notes_on_the_results": {"notes": ["Every transition is moved up by 0.93 eV, which makes the least direct gap 2.68 eV, as in HSE06. The band gap in HSE06 is 2.64 eV, and without phonons nothing is absorbed between the two.", "The transition across r²SCAN's least direct gap, at a point near k = (0.5, 0.44, −0.5), is weak: its Kane energy 2|p|²/m is 0.03 eV, as a mean over polarisations. The first transition at that point whose mean Kane energy is 1 eV or more lies 2.96 eV higher.", "Some polarisation reaches 1 per μm at 2.73 eV, and at 2.92 eV all of them do, a spread of 0.19 eV. The first polarisation lies at 28° from a and the last at 6° from c, 38° apart. In between, the strongest absorption falls back to 0.94 per μm, at 2.84 eV.", "Up to 10 eV, the mean ε₂, smoothed by 0.1 eV, has peaks of 5.5 at 4.0 eV, 4.4 at 4.9 eV, 6.3 at 6.3 eV and 7.1 at 8.5 eV.", "The mean index rises by 0.1676 from 656 to 486 nm, for an Abbe number of 8.9, which doesn't count, since the crystal absorbs at or near those wavelengths.", "Sunlight (AM1.5G) offers 4.6 mA/cm² above the band gap of 2.64 eV, of which a film 500 nm thick on a mirror, with no reflection at its front, absorbs 3.0. With only the radiative loss of a perfect absorber with that gap, a film's efficiency would be 6.4%.", "Spin–orbit coupling, which is left out, narrows the least direct gap by 0.13 eV, and may move the onsets by as much."]}, "run_times": {"this_property": ["HSE06 single point with band energies (8 atoms, 54 k-points, bands at 12 k-points): 53 s on 16 vCPUs (Intel Xeon).", "r²SCAN single point with independent-particle optics (8 atoms, 120 k-points, 60-point k-mesh for the optics, 70 bands, k·p interpolation between the k-points): 41 s on 4 vCPUs (Intel Xeon).", "r²SCAN single point with independent-particle optics (8 atoms, 120 k-points, 1 k-point for the optics, 26 empty bands): 14 s on 4 vCPUs (Intel Xeon).", "Together these used 18 vCPU-minutes."]}}